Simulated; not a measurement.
{"formula": "Er3Si3O10F", "space_group": "P2_1/c", "property": "Bader charges", "method": {"name": "r²SCAN, with Bader's analysis of the density", "program": "our DFT code", "known_error": "In our tests on ten compounds of lanthanides with 4f in the core, our DFT code's charge on the lanthanide was 0.03 to 0.08 e higher than VASP's, and no other element's differed by more."}, "notes": ["Sites are numbered by element in the order of the structure's list, and are given only where an element's atoms differ by 0.05 e or more.", "A Bader charge is not an oxidation state: in a salt it's usually smaller, and in an alloy it also counts how the atoms share the space.", "Our own script averages the atoms' charges, and gives any maximum of the density on a bond between two like atoms of a non-metal or metalloid to those atoms.", "The remaining notes are on the crystal's structure and ground state.", "Er is calculated as trivalent, with its 4f electrons held in the core, so their moment and levels are left out. Its PAW file is pslibrary's, regenerated with an added f projector that was set by agreement with VASP.", "The gap in r²SCAN is usually too narrow, but the 4f levels that are left out, above all Pr's and Tb's, can really lie inside a wide gap, and make the real one narrower still."], "structure": {"cell": {"a": 7.269, "b": 11.048, "c": 11.818, "beta": 120.27}, "sites": [["Er", "4e", 0.0966, 0.2275, 0.1891], ["Er", "4e", 0.2444, 0.0317, 0.9816], ["Er", "4e", 0.3056, 0.0985, 0.504], ["Si", "4e", 0.2135, 0.5358, 0.208], ["Si", "4e", 0.2152, 0.5873, 0.741], ["Si", "4e", 0.3773, 0.7438, 0.1092], ["O", "4e", 0.0043, 0.6041, 0.1914], ["O", "4e", 0.0151, 0.1444, 0.8034], ["O", "4e", 0.1499, 0.0244, 0.1369], ["O", "4e", 0.154, 0.0918, 0.6287], ["O", "4e", 0.2128, 0.6801, 0.4813], ["O", "4e", 0.3028, 0.6062, 0.1209], ["O", "4e", 0.3508, 0.5507, 0.8932], ["O", "4e", 0.3865, 0.6795, 0.7316], ["O", "4e", 0.395, 0.2259, 0.3809], ["O", "4e", 0.3974, 0.5206, 0.3621], ["F", "4e", 0.2571, 0.2142, 0.0604]], "relaxed_in": "r²SCAN", "starting_structure": "a measured one from the Crystallography Open Database"}, "values": {"mean_charges_e": {"Er": 2.3, "Si": 3.32, "O": -1.6, "F": -0.81}, "charges_of_unlike_sites_e": {"O1": -1.59, "O2": -1.58, "O3": -1.59, "O4": -1.57, "O5": -1.59, "O6": -1.69, "O7": -1.57, "O8": -1.69, "O9": -1.58, "O10": -1.59}, "mean_basin_volumes_Å3": {"Er": 12.5, "Si": 2.8, "O": 14.6, "F": 12.7}}, "ground_state": {"method": "r²SCAN", "program": "our DFT code", "energy_above_hull_meV_per_atom": 0, "magnetic_order_without_4f_moments": "none"}, "run_times": {"this_property": ["Our DFT code, r²SCAN single point with Bader charges (68 atoms, 48 k-points): 79 s on 16 vCPUs (AMD EPYC)."]}}